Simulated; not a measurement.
{"formula": "LaZn2PN4", "space_group": "I-42m", "property": "Pockels effect", "method": {"name": "r²SCAN perturbation theory for χ⁽²⁾, the Raman tensors, the Born charges and the vibrations at Γ, in a clamped cell at 0 K and at low optical frequency", "program": "The DFT code, with our own scripts for combining those by Veithen, Gonze and Ghosez's formula", "known_error": "In our tests on ten bulk crystals with gaps over 1.5 eV in r²SCAN, a main entry was typically 16% from the measured one and 0.6 to 1.3 times it, but three or four times off against films of AlN and GaN, and other entries were rougher."}, "notes": ["r is in Voigt's notation, with x, y and z along a, b and c. Symmetry gives the entries that aren't listed, and all change sign in the inverted crystal.", "Each largest value is over all polarisations of the light and directions of the field. The field's sense, which isn't given, is the one that makes r positive, and its parts' signs follow that.", "A field E changes the refractive index n by −n³rE/2.", "A direction in square brackets is a lattice vector's.", "The remaining notes are on the crystal's structure and ground state.", "The gap in r²SCAN is typically 20 to 30% too narrow, by our tests."], "values": {"largest_r_pm_per_V": 1.94, "largest_n3r_pm_per_V": 31.8, "largest_n3r_over_the_permittivity_along_the_field_pm_per_V": 1.78, "of_the_largest_r": {"light_polarised": "along [110]", "field": "along c", "electrons_part_pm_per_V": 0.88, "ions_part_pm_per_V": 1.06, "clamped_permittivity_along_the_field": 18.0, "vibrations_that_give_most": [{"frequency_cm-1": 235, "part_pm_per_V": 0.79, "kinetic_energy": "49% on N, 32% on Zn and 18% on P"}, {"frequency_cm-1": 158, "part_pm_per_V": 0.26, "kinetic_energy": "60% on La and 31% on Zn"}, {"frequency_cm-1": 580, "part_pm_per_V": 0.18, "kinetic_energy": "54% on N and 45% on P"}]}, "of_the_largest_n3r_over_the_permittivity": {"light_polarised": "at θ = 72° from z and φ = 45° from x", "field": "at θ = 30° from z and φ = 45° from x", "refractive_index": 2.531, "r_pm_per_V": 1.93, "electrons_part_pm_per_V": 0.97, "ions_part_pm_per_V": 0.96, "clamped_permittivity_along_the_field": 17.5, "vibrations_that_give_most": [{"frequency_cm-1": 235, "part_pm_per_V": 0.62, "kinetic_energy": "49% on N, 32% on Zn and 18% on P"}, {"frequency_cm-1": 158, "part_pm_per_V": 0.21, "kinetic_energy": "60% on La and 31% on Zn"}]}, "r_pm_per_V": {"r63": 1.94, "r41": 1.39}, "electrons_parts_pm_per_V": {"r63": 0.88, "r41": 0.96}, "ions_parts_pm_per_V": {"r63": 1.06, "r41": 0.44}, "refractive_indices_for_light_polarised": {"across c": 2.541, "along c": 2.434}}, "structure": {"cell": {"a": 5.23, "c": 6.98}, "sites": [["La", "2a", 0, 0, 0], ["Zn", "4d", 0, 0.5, 0.25], ["P", "2b", 0, 0, 0.5], ["N", "8i", 0.1849, 0.1849, 0.3655]], "relaxed_in": "r²SCAN", "starting_structure": "a calculated one from the Alexandria database"}, "ground_state": {"method": "r²SCAN", "program": "dft", "energy_above_hull_meV_per_atom": 0, "magnetic_order": "none"}, "notes_on_the_results": {"notes": ["The electrons' response keeps r²SCAN's own gap, which is about 2.4 eV on its k-mesh, though a mesh can miss the band edges. The cell is clamped, as above its acoustic resonances, so the part that a piezoelectric strain adds is left out.", "The product n³r is largest for about the same light and field as r."]}, "run_times": {"this_property": ["r²SCAN DFPT Raman tensors and χ⁽²⁾ with their ground state (8 atoms, 5×5×5 k-mesh, further k-points of its own for the field's response): 25 s on 16 vCPUs (AMD EPYC).", "r²SCAN DFPT Γ-point phonons, permittivity and Born charges with their ground state (8 atoms, 144 k-points, further k-points of its own for the field's response): 13 s on 16 vCPUs (AMD EPYC).", "Together these used 10 vCPU-minutes."]}}